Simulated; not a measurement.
{"formula": "BaMg(CO3)2", "space_group": "R-3c", "property": "lattice thermal conductivity", "of": {"temperature_K": 300}, "method": {"name": "the phonons' Boltzmann equation with three-phonon, four-phonon and isotope scattering, and wave-like tunnelling between branches, on forces from r²SCAN", "program": "The DFT code, phono3py 4.13 and FourPhonon 1.3, with our own scripts for the force constants", "known_error": "In our tests near 300 K, some in PBEsol, crystals that were too anharmonic for this method or had imaginary modes came out at 0.3 to 4 times the measured value."}, "notes": ["The crystal is taken as perfectly ordered, and any mixing of its elements on one kind of site, as in a solid solution, would usually lower the conductivity, and greatly if their masses differ widely.", "Wavevectors q are in the reciprocal axes of the conventional cell.", "The remaining notes are on the crystal's structure and ground state.", "The gap in r²SCAN is typically 20 to 30% too narrow, by our tests."], "caution": "Some of these results are doubtful; see the notes after them.", "structure": {"cell": {"a": 5.025, "c": 33.491}, "sites": [["Ba", "6a", 0, 0, 0.25], ["Mg", "6b", 0, 0, 0], ["C", "12c", 0, 0, 0.1306], ["O", "36f", 0.0418, 0.482, 0.2962]], "relaxed_in": "r²SCAN", "starting_structure": "a calculated one from the Materials Project"}, "values": {"conductivity_W_per_m_K": null}, "ground_state": {"method": "r²SCAN", "program": "dft", "energy_above_hull_meV_per_atom": 1, "magnetic_order": "none"}, "notes_on_the_results": {"notes": ["The conductivity isn't settled, since the calculation gives its phonons a mean width of 26.3% of their frequencies, counting none as over 100%, which is too wide for the method, whose limit is 8%. That width may be the method's error, since the crystal has stiff bonds, with phonons up to 1570 cm⁻¹, and where such bonds swing, as in a molecular ion, this method can overstate four-phonon scattering. Without four-phonon scattering, whose calculated rates are unsure once they are so high, the mean width would be 6.7%. The fitted force constants give no imaginary phonon.", "The solution itself came to 0.89 W/(m K), as a mean over directions. That and the figures below may be far off, and count as no values. In our tests, crystals that were too anharmonic mostly came out at 0.4 to 0.9 times their measured conductivities, but CuI at 4 times. The force constants were fitted to the forces in 70 randomly displaced supercells, with Born charges found by perturbation theory with r²SCAN.", "By direction, the solution came to 1.09 W/(m K) in the plane of a and b, and 0.50 along c.", "The heat capacity is 2.16 MJ/(m³ K). In displacements as large as classical thermal motion's, the cubic forces are 14% of the harmonic ones. The strongest bonds set that figure, which says little of a loosely held atom. Over all the modes, most of which carry little heat, the phonons' widths are on average 26.3% of their frequencies, and would be 6.7% without four-phonon scattering. Four-phonon collisions make 49% of the scattering of those that carry the heat.", "Half of the heat is carried by phonons below 163 cm⁻¹, and nine tenths below 380, in a spectrum that reaches 1570 and whose widest gap runs from 1126 to 1420. Half is carried by free paths of over 0.46 nm, in modes that hold 9.4% of the heat capacity. Half is carried by phonons that are faster than 2.0 km/s, and half by those that live longer than 0.24 ps. These medians follow whichever modes still carry the heat, so more scattering can raise them. Those figures are of the mean over directions. In the worst one, half of the heat is carried by modes that hold 3.9% of the heat capacity, and the carriers' velocities have a median component that way of 1.3 km/s, and their lifetimes a median of 0.25 ps. In the best, those are 5.6%, 1.5 km/s and 0.24 ps.", "By frequency, in steps of 50 cm⁻¹ from zero, the shares of the heat are 13, 16, 14, 20, 10, 6, 3 and 14%, with 5% above 400. By branch, counted from the lowest at each wavevector, the first 6 carry 5, 4, 4, 3, 4 and 2%, and the other 54 together 78%.", "These are the 8 modes with the largest shares of the heat on this mesh of 441 wavevectors, each with its number of equivalent wavevectors, its frequency, speed and lifetime, and their joint share: branch 1 at q = (0, 0, 1/3), ×2, 7 cm⁻¹, 2.1 km/s, 18 ps, 1.2%; branch 2 at q = (0, 0, 1/3), ×2, 7 cm⁻¹, 2.1 km/s, 18 ps, 1.2%; branch 3 at q = (0, 0, 1/3), ×2, 14 cm⁻¹, 4.3 km/s, 4.0 ps, 1.0%; branch 7 at q = (1/7, 0, 2/3), ×6, 68 cm⁻¹, 3.6 km/s, 0.52 ps, 1.0%; branch 7 at q = (1/7, 0, 1/3), ×6, 68 cm⁻¹, 4.0 km/s, 0.34 ps, 0.9%; branch 3 at q = (1/7, 0, 1/3), ×6, 42 cm⁻¹, 2.9 km/s, 0.54 ps, 0.8%; branch 3 at q = (1/7, 0, 0), ×6, 40 cm⁻¹, 2.9 km/s, 0.47 ps, 0.8%; branch 7 at q = (1/7, 0, 0), ×6, 69 cm⁻¹, 4.0 km/s, 0.21 ps, 0.7%. The modes nearest Γ also stand for the longer waves that the mesh misses, so their shares, and those of the lowest frequencies, depend on the mesh. The four-phonon rates are sampled at random, so the lifetime and share of a mode that is scattered mostly that way can be far off.", "It would be 70% higher without four-phonon scattering, 1% higher with one isotope of each element, and the same by relaxation times, which treat every collision as resisting the flow. Tunnelling between modes gives 70% of it, or 0.63 W/(m K), which is left out of the shares of the heat above. In grains of 100 nm, whose walls scatter every phonon, it is 0.89 W/(m K), or 100% as much. Of the heat in those grains, tunnelling aside, half is carried below 163 cm⁻¹ and nine tenths below 380, and the lowest three branches carry 14%. With the bulk crystal's tunnelling, the conductivity within such a grain is 1.09 W/(m K) along a, 1.09 along b and 0.50 along c. Tunnelling isn't calculated again for the mean values without four-phonon scattering, with one isotope of each element and in grains, but is held at 0.63 W/(m K).", "By the fitted force constants, the lowest optical mode at Γ is 38 cm⁻¹, moving the atoms mostly perpendicular to c, with 49% of its kinetic energy on O and 45% on Ba; and the lowest mode of the waves that double the cell, at q = (0, 0, 3/2), is 30 cm⁻¹, moving the atoms mostly perpendicular to c, with 49% of its kinetic energy on Ba and 37% on O. Under 40 cm⁻¹ the fit can be off by tens of cm⁻¹, and can hide a weak instability.", "At 300 K its phonons are strongly damped. Heat then also shifts their frequencies, which is left out, and can change the value by a third or more. The widths and the four-phonon share may be too high, and the conductivity too low, since the crystal has stiff bonds, with phonons up to 1570 cm⁻¹, and where such bonds swing, as in a molecular ion, this method can overstate four-phonon scattering.", "A separate calculation of its harmonic spectrum, by frozen waves, found no imaginary mode at its own wavevectors."]}, "run_times": {"this_property": ["Drawing of randomly displaced supercells: 2 s on 4 vCPUs (AMD EPYC).", "r²SCAN single point, 66 runs: from 7 s (100 atoms, 2 k-points) to 30 s (80 atoms, 2×2×2 k-mesh) on 16 vCPUs, summing to 15 min.", "r²SCAN single point, 8 runs: from 12 s (60 atoms, 3 k-points) to 19 s (80 atoms, 3 k-points) on 4 vCPUs (AMD EPYC), summing to 2.2 min.", "r²SCAN DFPT permittivity and Born charges with their ground state (20 atoms, 49 k-points, further k-points of its own for the field's response): 14 s on 16 vCPUs (AMD EPYC).", "phono3py and FourPhonon, phonon Boltzmann transport with three-phonon scattering and randomly sampled four-phonon processes, after a fit of force constants to given forces (20 atoms, 441 three-phonon q-points): 5.7 min on 16 vCPUs (AMD EPYC).", "Together these used 5.6 vCPU-hours."]}}